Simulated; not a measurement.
{"formula": "LaScZn17", "space_group": "R3m", "property": "orbital make-up of the electronic states", "method": {"name": "r²SCAN, with Löwdin's projections of the states", "program": "our DFT code", "known_error": "In our tests on 61 crystals, our DFT code and VASP agreed within 0.05 eV on a centre and 1 point on a share nine times in ten, but another choice of orbitals often changes a share by 10 to 60% of itself, and typically moves a centre by 0.1 eV, or by 0.3 for an early metal's d and 0.7 for a metal's p."}, "notes": ["Our DFT code projects the states on free atoms' orbitals, made orthogonal by Löwdin's method, and our own script averages over energy, so counts and shares are approximate.", "A shell's centre is the mean energy of the middle 80% of its filled states, over all its element's atoms, and its marks are the means around their 10% and 90% points. Its count includes its share of the bonds, so a formally empty shell has one too.", "In our tests against measurement (in arXiv:1505.05245 and arXiv:2007.11150), r²SCAN put the d states of Zn and Cd 1.6 to 3.2 eV too high.", "Energies are from the Fermi level, and states are counted down to −12 eV, or −17 for La 5d, Sc 3d and Zn 3d. A shell may have gaps between its marks, so its centre is a mean and needn't be a level. Weight in a distant band can pull a mark far out, and the centre too.", "Densities of states are of both spins, and are converged to about 5%, except beside narrow peaks and in dips. Those at the Fermi level are averaged over about 0.1 eV, so beside a steep edge they take in its tail.", "The d shells of La and Sc are wide enough to take in part of the neighbours' states, so their weight in the filled states and at the Fermi level can be too high.", "The f shell of La is empty in the free atom, so its count is mixed in from other states, and its weight in the filled states and at the Fermi level depends much on the projection."], "caution": "Some of these results are doubtful; see the notes after them.", "values": {"filled_shells": {"La 5d": {"electrons_per_atom": 3.5, "centre_eV": -2.19, "lower_mark_eV": -6.8, "upper_mark_eV": -0.4}, "La 4f": {"electrons_per_atom": 0.2, "centre_eV": -1.78, "lower_mark_eV": -6.5, "upper_mark_eV": -0.2}, "Sc 3d": {"electrons_per_atom": 2.3, "centre_eV": -1.51, "lower_mark_eV": -5.3, "upper_mark_eV": -0.2}, "Zn 3d": {"electrons_per_atom": 10.0, "centre_eV": -7.75, "lower_mark_eV": -8.5, "upper_mark_eV": -7.2}}, "states_at_the_fermi_level_per_eV_per_atom": 0.22, "mean_states_per_eV_per_atom_in_ranges_from_the_fermi_level": {"−1.5 to 0 eV": 0.34, "−0.3 to 0 eV": 0.27, "0 to 0.3 eV": 0.2, "0 to 1.5 eV": 0.25}, "shares_at_the_fermi_level_percent": {"Sc 3d": 19, "La 5d": 15, "Zn 3d": 2, "La 4f": 2, "the rest": 62}, "states_at_the_fermi_level_per_eV_per_atom_of_its_element": {"La 5d": 0.64, "La 4f": 0.078, "Sc 3d": 0.82, "Zn 3d": 0.005}}, "structure": {"cell": {"a": 8.886, "c": 13.003}, "sites": [["La", "3a", 0, 0, 0.0008], ["Sc", "3a", 0, 0, 0.3314], ["Zn", "3a", 0, 0, 0.5601], ["Zn", "3a", 0, 0, 0.7587], ["Zn", "9b", 0.1666, 0.8334, 0.15], ["Zn", "9b", 0.1688, 0.8312, 0.4985], ["Zn", "9b", 0.1742, 0.8258, 0.8448], ["Zn", "18c", 0.0405, 0.3696, 0.3307]], "relaxed_in": "r²SCAN", "starting_structure": "a calculated one from the Alexandria database"}, "ground_state": {"method": "r²SCAN", "program": "our DFT code", "energy_above_hull_meV_per_atom": 20, "magnetic_order": "none"}, "notes_on_the_results": {"notes": ["Within 1.5 eV of the Fermi level the density of states, per eV and atom and averaged over about 0.1 eV, is highest (0.55) at the upper end of that range. Within 1.5 eV of the Fermi level it is lowest (0.18) at +0.25 eV.", "The rest of the states lies in shells that aren't named, such as most elements' outer s, or in no orbital, as between the atoms. At the Fermi level it is so large that the named shells are a poor description. Most metals' empty p shells aren't projected on, so their neighbours' counts and shares take in part of that weight."]}, "run_times": {"this_property": ["Our DFT code, r²SCAN single point with density of states (19 atoms, 6×6×6 k-mesh, 10×10×10 k-mesh for the density of states): 60 s on 16 vCPUs (AMD EPYC)."]}}